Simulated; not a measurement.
{"formula": "Ag2P3", "space_group": "C2/m", "property": "lattice thermal conductivity", "of": {"temperature_K": 600}, "method": {"name": "the phonons' Boltzmann equation by relaxation times, with three-phonon and isotope scattering, and wave-like tunnelling between branches, on forces from r²SCAN", "program": "The DFT code and phono3py 4.13, with our own scripts for the force constants", "known_error": "In our tests near 300 K, some in PBEsol, crystals that were too anharmonic for this method or had imaginary modes came out at 0.3 to 4 times the measured value."}, "notes": ["An element's sites are numbered in the order in which the structure lists them.", "Wavevectors q are in the reciprocal axes of the conventional cell. After ≡ comes the shortest equivalent one."], "caution": "Some of these results are doubtful; see the notes after them.", "structure": {"cell": {"a": 5.984, "b": 14.839, "c": 4.681, "beta": 109.64}, "sites": [["Ag", "4e", 0.25, 0.25, 0], ["Ag", "4h", 0, 0.1007, 0.5], ["P", "4i", 0.32, 0, 0.0256], ["P", "8j", 0.1698, 0.3814, 0.6846]], "relaxed_in": "r²SCAN", "starting_structure": "a calculated one, made by putting other elements into a structure from the Materials Project or the Crystallography Open Database and relaxing it with the learned potential PET-OMat"}, "values": {"conductivity_W_per_m_K": null}, "ground_state": {"method": "r²SCAN", "program": "dft", "energy_above_hull_meV_per_atom": 14, "magnetic_order": "none"}, "notes_on_the_results": {"notes": ["The conductivity isn't settled, since the fitted force constants give imaginary phonons, among them one of 3i cm⁻¹ at the zone-boundary point q = (1, 0, 0) ≡ (0, 1, 0) (in the Brillouin zone of C2/m), with 92% of its kinetic energy on Ag (50% on Ag1 and 42% on Ag2), which may be the fit's error or a real instability.", "With the imaginary modes simply left out, phono3py gives 1.4 W/(m K) at 600 K, as a mean over directions, with principal values from 0.94 to 2.0. That is by relaxation times and tunnelling, and without four-phonon scattering. It may be far off, and counts as no value. In our test in DFT, five real crystals with modes of up to 110i cm⁻¹ came out at 0.3 to 1.9 times their measured conductivities.", "Its harmonic spectrum, by frozen waves, leaves it unsettled whether any mode is imaginary. The lowest came out at 4i cm⁻¹ at the zone-boundary point q = (1, 0, 0) ≡ (0, 1, 0).", "The remaining notes are on the crystal's structure and ground state.", "At its size, the gap in r²SCAN is typically 20 to 40% too narrow, by our tests, and can be under half the real one."]}, "run_times": {"this_property": ["Drawing of randomly displaced supercells: 3 s on 4 vCPUs (AMD EPYC).", "r²SCAN single point, 68 runs: from 8 s (50 atoms, 6 k-points) to 16 s (50 atoms, 12 k-points) on 16 vCPUs (AMD EPYC), summing to 12 min.", "r²SCAN single point, 78 runs: from 13 s (30 atoms, 2×2×2 k-mesh) to 28 s (40 atoms, 2×2×2 k-mesh) on 4 vCPUs (AMD EPYC), summing to 27 min.", "r²SCAN DFPT permittivity and Born charges with their ground state (10 atoms, 135 k-points, further k-points of its own for the field's response): 61 s on 16 vCPUs (Intel Xeon).", "phono3py, harmonic phonons, after a fit of force constants to given forces (10 atoms, 702 q-points): 48 s on 16 vCPUs (Intel Xeon).", "phono3py, phonon Boltzmann transport by relaxation times with three-phonon scattering, after a fit of force constants to given forces (10 atoms, 702 q-points): 2.5 min on 16 vCPUs (AMD EPYC).", "Together these used 6.2 vCPU-hours."]}}